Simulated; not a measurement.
{"formula": "La5CoAg2", "space_group": "Pbam", "property": "electric field gradients and quadrupole couplings", "method": {"name": "r²SCAN", "program": "dft", "known_error": "In our tests on 74 crystals, none a known magnet or with a U, 83 quadrupole couplings lay typically 10% from the measured ones, but small ones can be far off, and in four salts with nearly degenerate d orbitals Fe's Mössbauer splittings were mostly 1.6 to 3 times too large."}, "notes": ["The gradients are for atoms at rest. Vzz is the tensor's principal value of largest size. A coupling is the size of eQVzz/h, for the isotope's tabulated quadrupole moment Q (Stone, IAEA, INDC(NDS)-0833, 2021). A site's number counts its element's sites in the structure's order.", "At La1, La2, La3 and Ag, a coarser mesh of k-points may change the gradient by up to a quarter, or by 0.04 × 10²¹ V/m² where it is small.", "The gradients are those of the magnetic state, whose order, uneven filling of the orbitals or slight distortion can give a site a gradient or an asymmetry that the structure's symmetry forbids. Where it makes a site's atoms differ, the largest is given. An NQR line leaves out the hyperfine field of that order, which would split it.", "The remaining notes are on the crystal's structure and ground state.", "r²SCAN puts the magnetic metals Cr, Fe and Co too low in energy beside many of their compounds, so one that has been made can seem unstable, most of all where that element is among its competing phases."], "caution": "Some of these results are doubtful; see the notes after them.", "structure": {"cell": {"a": 9.261, "b": 12.919, "c": 4.019}, "sites": [["La", "2a", 0, 0, 0], ["La", "4g", 0.1497, 0.296, 0], ["La", "4h", 0.1638, 0.5649, 0.5], ["Co", "2c", 0, 0.5, 0], ["Ag", "4h", 0.0726, 0.824, 0.5]], "relaxed_in": "r²SCAN", "starting_structure": "a calculated one from the Alexandria database"}, "values": {"sites": {"La1": {"Vzz_1e21_V_per_m2": 10.5, "asymmetry": 0.37, "isotope": "139La", "quadrupole_coupling_size_MHz": 52.3, "highest_NQR_line_MHz": 11.1}, "La2": {"Vzz_1e21_V_per_m2": -5.32, "asymmetry": 0.77, "isotope": "139La", "quadrupole_coupling_size_MHz": 26.5, "highest_NQR_line_MHz": 5.32}, "La3": {"Vzz_1e21_V_per_m2": -9.13, "asymmetry": 0.43, "isotope": "139La", "quadrupole_coupling_size_MHz": 45.5, "highest_NQR_line_MHz": 9.56}, "Co": {"Vzz_1e21_V_per_m2": -8.75, "asymmetry": 0.62, "Vzz_axis": "at 89° to its shortest bond (to La)", "isotope": "59Co", "quadrupole_coupling_size_MHz": 88.9, "highest_NQR_line_MHz": 18.3}, "Ag": {"Vzz_1e21_V_per_m2": 8.92, "asymmetry": 0.91}}}, "ground_state": {"method": "r²SCAN", "program": "dft", "energy_above_hull_meV_per_atom": 23, "magnetic_order": "ferromagnetic", "kind_of_order_is_decided_in_this_method": false}, "notes_on_the_results": {"notes": ["By Löwdin's projections, Co's d orbitals hold 7.97 electrons, and dxy + dx²−y² − (dxz + dyz)/2 − dz² is +0.05, with z along the axis of Vzz. These counts move charge from anions to cations, so they compare only between sites with like neighbours, and to about 0.03 electron. A positive imbalance makes Vzz more positive, but uneven p orbitals, which aren't counted, often outweigh it.", "Where the asymmetry is near 1, Vzz's sign and axis say little.", "The remaining notes are on the crystal's structure and ground state.", "DFT often gives a metal weak moments that the real one lacks, so this one's may not be real."]}, "run_times": {"this_property": ["r²SCAN single point with electric field gradients, 2 runs (16 atoms, spin-polarised): 5.4 min (384 k-points) and 17 min (192 k-points) on 16 vCPUs (AMD EPYC).", "r²SCAN single point (16 atoms, 192 k-points, spin-polarised): 16 min on 16 vCPUs (AMD EPYC).", "Together these used 10 vCPU-hours."]}}